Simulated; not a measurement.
{"formula": "Ca5Al5Bi", "space_group": "P-6m2", "property": "Bader charges", "method": {"name": "r²SCAN, with Bader's analysis of the density", "program": "our DFT code", "known_error": "In our tests on over 100 crystals, our DFT code's and VASP's mean charges of an element differed by 0.01 e in the median, and by about 0.3 e at most, in perchlorates, where our DFT code's match a calculation with all the electrons."}, "notes": ["Sites are numbered by element in the order of the structure's list, and are given only where an element's atoms differ by 0.05 e or more.", "A Bader charge is not an oxidation state: in a salt it's usually smaller, and in an alloy it also counts how the atoms share the space.", "Our own script averages the atoms' charges, and gives any maximum of the density on a bond between two like atoms of a non-metal or metalloid to those atoms.", "Electrons between the atoms, as in an electride, count as an atom's unless the density has a maximum there.", "The values leave out spin–orbit coupling."], "values": {"mean_charges_e": {"Ca": 1.29, "Al": -0.88, "Bi": -2.06}, "charges_of_unlike_sites_e": {"Al1": -1.31, "Al2": -0.58}, "mean_basin_volumes_Å3": {"Ca": 16.3, "Al": 28.0, "Bi": 60.4}}, "structure": {"cell": {"a": 5.588, "c": 10.434}, "sites": [["Ca", "1a", 0, 0, 0], ["Ca", "2h", "1/3", "2/3", 0.3295], ["Ca", "2i", "2/3", "1/3", 0.2072], ["Al", "2g", 0, 0, 0.296], ["Al", "3k", 0.8286, 0.1714, 0.5], ["Bi", "1c", "1/3", "2/3", 0]], "relaxed_in": "r²SCAN", "starting_structure": "a calculated one, made by putting other elements into a structure from the Materials Project or the Crystallography Open Database and relaxing it with the learned potential PET-OMat"}, "ground_state": {"method": "r²SCAN", "program": "our DFT code", "energy_above_hull_meV_per_atom": 29, "magnetic_order": "none"}, "run_times": {"this_property": ["Our DFT code, r²SCAN single point with Bader charges (11 atoms, 405 k-points): 31 s on 4 vCPUs (AMD EPYC)."]}}